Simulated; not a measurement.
{"formula": "BaAg3F12", "space_group": "R-3c", "property": "orbital make-up of the electronic states", "method": {"name": "r²SCAN, with Löwdin's projections of the states", "program": "our DFT code", "known_error": "In our tests on 61 crystals, our DFT code and VASP agreed within 0.05 eV on a centre and 1 point on a share nine times in ten, but another choice of orbitals often changes a share by 10 to 60% of itself, and typically moves a centre by 0.1 eV, or by 0.3 for an early metal's d and 0.7 for a metal's p."}, "notes": ["Our DFT code projects the states on free atoms' orbitals, made orthogonal by Löwdin's method, and our own script averages over energy, so counts and shares are approximate.", "A shell's centre is the mean energy of the middle 80% of its filled states, over all its element's atoms, and its marks are the means around their 10% and 90% points. Its count includes its share of the bonds, so a formally empty shell has one too.", "What a shell has below the lowest energy that is counted, as in the 2s bands of N, O and F, is left out, so its count can be short.", "Energies are from the Fermi level, and states are counted down to −12 eV, or −17 for Ba 5p. A shell may have gaps between its marks, so its centre is a mean and needn't be a level. Weight in a distant band can pull a mark far out, and the centre too.", "Densities of states are of both spins, and are converged to about 5%, except beside narrow peaks and in dips. Those at the Fermi level are averaged over about 0.1 eV, so beside a steep edge they take in its tail.", "The rest of the states lies in shells that aren't named, such as most elements' outer s, or in no orbital, as between the atoms. Most metals' empty p shells aren't projected on, so their neighbours' counts and shares take in part of that weight.", "The empty d shell of Ba is projected on for the shares, and not for the counts.", "The d shell of Ba is wide enough to take in part of the neighbours' states, so its weight at the Fermi level can be too high.", "These states are calculated without spin–orbit coupling, which would split Ba 5p.", "The remaining notes are on the crystal's structure and ground state.", "Without a U, r²SCAN can turn an insulating oxide or halide with moments into a metal.", "r²SCAN can give a metal moments that are too large, or that the real one lacks, and can choose the wrong order."], "structure": {"cell": {"a": 10.433, "c": 14.752}, "sites": [["Ag", "18e", 0.364, 0, 0.25], ["Ba", "6a", 0, 0, 0.25], ["F", "36f", 0.0284, 0.5097, 0.9167], ["F", "36f", 0.0836, 0.1834, 0.5892]], "relaxed_in": "r²SCAN", "starting_structure": "a calculated one from the Alexandria database"}, "values": {"filled_shells": {"Ag 4d": {"electrons_per_atom": 8.8, "centre_eV": -3.16, "lower_mark_eV": -5.3, "upper_mark_eV": -0.4}, "Ba 5p": {"electrons_per_atom": 6.0, "centre_eV": -8.77, "lower_mark_eV": -8.8, "upper_mark_eV": -7.6}, "F 2p": {"electrons_per_atom": 5.5, "centre_eV": -1.91, "lower_mark_eV": -4.6, "upper_mark_eV": -0.4}}, "states_at_the_fermi_level_per_eV_per_atom": 0.6, "mean_states_per_eV_per_atom_in_ranges_from_the_fermi_level": {"−1.5 to 0 eV": 1.56, "−0.3 to 0 eV": 1.24, "0 to 0.3 eV": 0.22, "0 to 1.5 eV": 0.043}, "shares_at_the_fermi_level_percent": {"F 2p": 80, "Ag 4d": 19, "the rest": 1}, "states_at_the_fermi_level_per_eV_per_atom_of_its_element": {"Ag 4d": 0.62, "Ba 5d": 0.009, "F 2p": 0.64}}, "ground_state": {"method": "r²SCAN", "program": "our DFT code", "energy_above_hull_meV_per_atom": 54, "magnetic_order": "ferromagnetic", "kind_of_order_is_decided_in_this_method": false}, "notes_on_the_results": {"notes": ["Within 1.5 eV of the Fermi level the density of states, per eV and atom and averaged over about 0.1 eV, is highest (2.31) at −0.35 eV. It stays above half of that from −1.73 to −0.18 eV, which reaches beyond those 1.5 eV. Within 1.5 eV of the Fermi level it is lowest (0.000) at +1.10 eV.", "The remaining notes are on the crystal's structure and ground state.", "The ground state's Fermi level lies less than 0.1 eV below a gap of about 2.0 eV, with 2 holes between them for every 32 atoms."]}, "run_times": {"this_property": ["Our DFT code, r²SCAN single point with density of states, 2 runs (32 atoms, 5×5×5 k-mesh, 9×9×9 k-mesh for the density of states, spin-polarised): 2.3 to 3.1 min each on 16 vCPUs (AMD EPYC).", "Of these, the runs added for the analysis of the shells (methods run: r²SCAN) used 49 vCPU-minutes.", "Of these, the runs added for the analysis of the Fermi level (methods run: r²SCAN) used 37 vCPU-minutes.", "A calculation may also rest on runs that weren't added for it."]}}